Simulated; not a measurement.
{"property": "hyperfine couplings of a paramagnetic defect, as ESR and ENDOR would see them", "host": "diamond", "formula": "C", "defect": "Re on a site of C", "symbol": "Re_C", "charge": 1, "spin_S": "1", "method": "Every coupling is calculated by DFT, and not measured, in the plane-wave PAW program VASP 6.6.1 (a patched build), with the tensors as in Szász, Hornos, Marsman and Gali (Phys. Rev. B 88, 075202). Each is under its method's name: the screened hybrid HSE06; DD-PBE0, an unscreened hybrid with a share of 1/ε∞ = 0.173 of exact exchange (with ε∞ from r²SCAN in our DFT code); the meta-GGA r²SCAN; or the GGA PBEsol. With less exact exchange a trapped carrier tends to spread further. The cell has 216 sites, on r²SCAN's lattice from our DFT code, with the Γ point alone, a cutoff of 400 eV and the PAW files C and Re_pv. The starting structure and the spin came from an earlier search over sites, shapes and spins, in r²SCAN and HSE06 in our DFT code. HSE06 relaxed it at that spin, aiming at forces under 0.05 eV/Å. Each method was then made self-consistent at that one structure and spin, from HSE06's orbitals. The contact term includes VASP's perturbative term for the core's polarisation at C and Re, which VASP finds with a GGA's potential in every method. No quadrupole coupling is given for Re, as the field gradient there depends too much on the PAW file or on spin–orbit coupling. No zero-field splitting is given, since this method can't give one for spins on heavier atoms or on separate anions. The calculation is scalar-relativistic, with no spin–orbit coupling, and so has no g shift and no orbital term. It has no vibrations either. Nuclear spins, moments and abundances are from EasySpin's table, after Stone (IAEA INDC(NDS)-0658 and 0650).", "lab_check": "For transition-metal guests' own nuclei, the method missed its check against 28 measured couplings: HSE06's median error in a coupling's size was 39%, with 8 within 30%. DD-PBE0's was 39%, r²SCAN's 51% and PBEsol's 48%. Even the 16 d³ and d⁵ ions of V to Fe, which have little orbital moment, were all too small in size in HSE06, by 30 to 57%. The 5 d⁷ and d⁸ ions of Co, Ni and Cu, whose orbital term is left out, were all too large, by 15 to 216%. For nuclei other than transition-metal guests' own, the method passed its check against 73 measured couplings of 45 centres: HSE06's median error in a coupling's size was 7%, with 65 within 30%. DD-PBE0's was 7%, r²SCAN's 10% and PBEsol's 19%. HSE06's median error in 16 measured quadrupole couplings' sizes was 8%, and 58 of 71 centres had the point group of their source's model. Signs weren't checked, and many of the measured values were read from abstracts or from others' tables. Another 8 measured centres have no finished calculation.", "known_error": "In tests in HSE06 on a few centres, the largest coupling of the atom with the most spin changed by up to 7% in a cell twice as large (5 centres, in SiC, AlN, Si₃N₄ and HfO₂), by up to 3% with a higher cutoff and finer grids (9 centres), and by under 1% when relaxed further (10). In the first two of those tests, weaker couplings changed by up to 11% and 6%. All of those were at the Γ point. For five more centres in smaller cells of InGaZnO₄, In₂O₃ and ZnO, three of them at a mean-value point, the higher cutoff and finer grids changed none by over 4%. In narrower gaps the spin reaches further, and the errors are larger: for Se⁺ in Si, in PBEsol, 512 sites on a mesh changed the nearest Si's coupling by about 20%, and a weaker one by over a factor of two. Each PAW file was tested on a few small radicals or free ions, against all-electron X2C in PySCF in the same functional, with the coupling's operator by our own code. Each isotope below has VASP's error in a for the worst test with s-like spin, and for the worst with pure p or d spin, whose a comes from polarisation alone, where there was such a test. Those errors are percentages of the all-electron HSE06 value, and a positive one lies on the side away from zero. With p or d spin, much of r²SCAN's and PBEsol's difference from HSE06 in a is this error in the core's treatment, so b and the atoms' spins compare the functionals more fairly. The field gradients weren't tested in that way. Quadrupole couplings of B, Zn, Ga, Ge and In may be somewhat off. Searching 47 defects again, with three times the random moves, found a state that was over 0.1 eV lower at 5 of their 154 stable charges (3%), all in oxides.", "definitions": "Couplings are for H = S·A·I, with the state's whole spin S, and include the sign of the isotope's magnetic moment. The isotropic part a is the contact term. The axial part b is half of the dipolar principal value of largest size, so an axial tensor has a + 2b along its axis and a − b across it. At g = 2, 28.0 MHz splits a line by 1 mT. Vzz is the electric field gradient's principal value of largest size, and η is |Vxx − Vyy|/|Vzz|. In the methods other than HSE06, b and Vzz are from the principal values whose axes lie nearest to HSE06's. An atom's spin is the net spin, in electrons, of all the space that is nearer to it than to any other atom, so a vacancy's is shared among its neighbours. The parts by angular momentum are those within its PAW sphere, which misses much of a diffuse orbital and can take in some of a neighbour's. Places are in Å from the defect's middle. They and the axes are in the Cartesian frame of the primitive cell below. A small v is a vacancy.", "notes": ["Spin lies in the d shell of Re. Except in high-spin d⁵ and octahedral d³, the missing orbital term can change its couplings by up to a factor of three, or even their sign.", "A list of an atom's neighbours stops at twelve, so more can lie within its range of lengths.", "No a is given for Re. ", "Re's b may be too large, through its PAW file."], "structure_in_HSE06": {"in_words": "One Re lies on a 4-fold site of C, with 12 C at 1.85 to 2.59 Å.", "atoms_as_element_x_y_z_spin": ["Re 0.00 0.00 0.00 1.46", "C 1.07 1.07 1.07 0.03", "C -1.07 1.07 -1.07 0.03", "C -1.07 -1.07 1.07 0.03", "C 1.07 -1.07 -1.07 0.03"]}, "spin_on_all_atoms_by_element": {"HSE06": {"C": 0.54, "Re": 1.46}, "DD-PBE0": {"C": 0.57, "Re": 1.43}, "r²SCAN": {"C": 0.58, "Re": 1.42}, "PBEsol": {"C": 0.66, "Re": 1.34}}, "isotopes": {"¹⁸⁷Re": {"I": "5/2", "γ/2π_MHz/T": 9.817, "Q_barn": 2.07, "natural_abundance_percent": 62.6, "tests_on_radicals": {"with pure d spin": {"all_electron_a_in_HSE06_MHz": -1908, "VASP's_error_percent": {"HSE06": -3, "r²SCAN": 2, "PBEsol": 18}}}}, "¹³C": {"I": "1/2", "γ/2π_MHz/T": 10.708, "natural_abundance_percent": 1.07, "tests_on_radicals": {"with s-like spin": {"all_electron_a_in_HSE06_MHz": 288, "VASP's_error_percent": {"HSE06": 1, "r²SCAN": 9, "PBEsol": 5}}, "with pure p spin": {"all_electron_a_in_HSE06_MHz": 83.2, "VASP's_error_percent": {"HSE06": 5, "r²SCAN": 40, "PBEsol": 19}}, "VASP's_error_in_b_in_HSE06_percent": 3}}}, "about_the_shells": "No symmetry was imposed on the runs. The approximate point group has those of the crystal's operations that keep the nearby atoms within 0.07 Å (0.2 Å in a flexible network, if its bonds match), and the main spins and their couplings within 15%, in HSE06 or on a mesh if one was run. Spins and tensors are averaged over it, since the supercell and its k-point often have less symmetry than the defect. Where they split like nuclei by more than that, the group found is too low. A shell is the nuclei of one element that lie about as far from the defect's middle and whose principal values match within about 5% of the largest, by symmetry or by chance. Its values are their mean, and its place, neighbours and axis are those of one of them. Only the defect's own atoms, those with the most spin and the most strongly coupled are given, and none that lies nearly as close to the defect's image in the next cell. The values are for one frozen structure, whose spin can be gathered on fewer atoms than ESR finds. A real centre that hops or tunnels between like distortions shows their average, and one on another of the host's sites may differ.", "approximate_point_group": "Td", "shells": [{"nucleus": "¹⁸⁷Re", "count": 1, "role": "the defect's own and the one with the most spin in HSE06", "place_Å": "0.00 0.00 0.00", "neighbours": "12 C at 1.85 to 2.59 Å", "spin_on_each_atom": {"HSE06": 1.461, "DD-PBE0": 1.433, "r²SCAN": 1.417, "PBEsol": 1.338}, "spin_in_its_sphere_in_HSE06": {"s": 0.022, "p": -0.002, "d": 1.566}, "axial_b_MHz": {"HSE06": 0.0, "DD-PBE0": 0.0, "r²SCAN": 0.0, "PBEsol": 0.0}}, {"nucleus": "¹³C", "count": 12, "place_Å": "-1.83 0.01 -1.84", "from_the_nearest_atom_with_the_most_spin_Å": 2.59, "neighbours": "4 C at 1.51 to 1.56 Å", "spin_on_each_atom": {"HSE06": 0.029, "DD-PBE0": 0.029, "r²SCAN": 0.031, "PBEsol": 0.03}, "spin_in_its_sphere_in_HSE06": {"s": 0.006, "p": 0.016}, "isotropic_a_MHz": {"HSE06": 19.7, "DD-PBE0": 19.8, "r²SCAN": 21.9, "PBEsol": 20.6}, "core's_part_of_a_in_HSE06_MHz": -1.29, "axial_b_MHz": {"HSE06": 2.05, "DD-PBE0": 2.06, "r²SCAN": 2.17, "PBEsol": 2.11}, "principal_values_in_HSE06_MHz": [23.8, 17.6, 17.6], "axis_of_b_in_HSE06": "0.68 0.29 0.68"}, {"nucleus": "¹³C", "count": 4, "place_Å": "-1.07 1.07 -1.07", "from_the_nearest_atom_with_the_most_spin_Å": 1.85, "neighbours": "3 C at 1.51 Å and 1 Re at 1.85 Å", "spin_on_each_atom": {"HSE06": 0.027, "DD-PBE0": 0.03, "r²SCAN": 0.029, "PBEsol": 0.042}, "spin_in_its_sphere_in_HSE06": {"s": -0.005, "p": -0.026}, "isotropic_a_MHz": {"HSE06": -15.2, "DD-PBE0": -14.1, "r²SCAN": -14.0, "PBEsol": -10.6}, "core's_part_of_a_in_HSE06_MHz": 2.59, "axial_b_MHz": {"HSE06": -0.31, "DD-PBE0": -0.22, "r²SCAN": -0.12, "PBEsol": -0.01}, "principal_values_in_HSE06_MHz": [-15.8, -14.9, -14.9], "axis_of_b_in_HSE06": "-0.58 0.58 -0.58"}, {"nucleus": "¹³C", "count": 12, "place_Å": "-2.71 0.89 -2.71", "from_the_nearest_atom_with_the_most_spin_Å": 3.93, "neighbours": "4 C at 1.52 to 1.55 Å", "spin_on_each_atom": {"HSE06": 0.003, "DD-PBE0": 0.004, "r²SCAN": 0.004, "PBEsol": 0.005}, "spin_in_its_sphere_in_HSE06": {"p": 0.002}, "isotropic_a_MHz": {"HSE06": 1.4, "DD-PBE0": 1.48, "r²SCAN": 1.66, "PBEsol": 1.72}, "core's_part_of_a_in_HSE06_MHz": -0.17, "axial_b_MHz": {"HSE06": 0.48, "DD-PBE0": 0.49, "r²SCAN": 0.54, "PBEsol": 0.55}, "principal_values_in_HSE06_MHz": [2.35, 0.95, 0.88], "axis_of_b_in_HSE06": "0.67 -0.32 0.67"}, {"nucleus": "¹³C", "count": 12, "place_Å": "-2.69 0.89 0.89", "from_the_nearest_atom_with_the_most_spin_Å": 2.97, "neighbours": "4 C at 1.54 to 1.56 Å", "spin_on_each_atom": {"HSE06": 0.001, "DD-PBE0": 0.001, "r²SCAN": 0.0, "PBEsol": 0.002}, "spin_in_its_sphere_in_HSE06": {"p": -0.001}, "isotropic_a_MHz": {"HSE06": -0.71, "DD-PBE0": -0.62, "r²SCAN": -0.93, "PBEsol": -0.49}, "core's_part_of_a_in_HSE06_MHz": 0.14, "axial_b_MHz": {"HSE06": 0.68, "DD-PBE0": 0.67, "r²SCAN": 0.66, "PBEsol": 0.64}, "principal_values_in_HSE06_MHz": [-1.44, -1.35, 0.65], "axis_of_b_in_HSE06": "0.90 -0.30 -0.30"}, {"nucleus": "¹³C", "count": 12, "place_Å": "3.58 -3.58 0.00", "from_the_nearest_atom_with_the_most_spin_Å": 5.06, "neighbours": "4 C at 1.52 to 1.54 Å", "spin_on_each_atom": {"HSE06": 0.001, "DD-PBE0": 0.001, "r²SCAN": 0.002, "PBEsol": 0.002}, "spin_in_its_sphere_in_HSE06": {"p": 0.001}, "isotropic_a_MHz": {"HSE06": 0.82, "DD-PBE0": 0.86, "r²SCAN": 0.99, "PBEsol": 1.04}, "core's_part_of_a_in_HSE06_MHz": -0.04, "axial_b_MHz": {"HSE06": 0.17, "DD-PBE0": 0.18, "r²SCAN": 0.19, "PBEsol": 0.2}, "principal_values_in_HSE06_MHz": [1.16, 0.7, 0.6], "axis_of_b_in_HSE06": "0.70 -0.70 0.18"}, {"nucleus": "¹³C", "count": 6, "place_Å": "-3.57 0.00 0.00", "from_the_nearest_atom_with_the_most_spin_Å": 3.57, "neighbours": "4 C at 1.54 Å", "spin_on_each_atom": {"HSE06": 0.0, "DD-PBE0": 0.0, "r²SCAN": 0.0, "PBEsol": 0.0}, "isotropic_a_MHz": {"HSE06": 0.14, "DD-PBE0": 0.12, "r²SCAN": 0.15, "PBEsol": 0.05}, "core's_part_of_a_in_HSE06_MHz": -0.01, "axial_b_MHz": {"HSE06": 0.44, "DD-PBE0": 0.43, "r²SCAN": 0.43, "PBEsol": 0.42}, "principal_values_in_HSE06_MHz": [1.01, -0.31, -0.3], "axis_of_b_in_HSE06": "1.00 0.00 0.00"}, {"nucleus": "¹³C", "count": 12, "place_Å": "3.58 -1.79 -1.79", "from_the_nearest_atom_with_the_most_spin_Å": 4.38, "neighbours": "4 C at 1.53 to 1.55 Å", "spin_on_each_atom": {"HSE06": 0.0, "DD-PBE0": 0.0, "r²SCAN": 0.0, "PBEsol": 0.0}, "isotropic_a_MHz": {"HSE06": 0.37, "DD-PBE0": 0.41, "r²SCAN": 0.39, "PBEsol": 0.54}, "core's_part_of_a_in_HSE06_MHz": 0.01, "axial_b_MHz": {"HSE06": 0.22, "DD-PBE0": 0.22, "r²SCAN": 0.22, "PBEsol": 0.22}, "principal_values_in_HSE06_MHz": [0.82, 0.17, 0.14], "axis_of_b_in_HSE06": "0.87 -0.35 -0.35"}], "agreement_between_methods": {"about": "Each is against HSE06. The overlap is 1 − Σ|s − s′|/Σ(|s| + |s′|) over all atoms, and is 1 where their spins are the same. The counts and the mean are over the shells above that have a principal value of 5 MHz or more in HSE06, and the mean is of the changes' sizes, in the principal value whose axis lies nearest to that of HSE06's largest.", "DD-PBE0": {"overlap_of_the_atoms'_spins": 0.99, "shells_with_the_same_sign_of_a": "2 of 2", "same_strongest_shell": true, "mean_change_in_the_largest_principal_value_percent": 5}, "r²SCAN": {"overlap_of_the_atoms'_spins": 0.97, "shells_with_the_same_sign_of_a": "2 of 2", "same_strongest_shell": true, "mean_change_in_the_largest_principal_value_percent": 10}, "PBEsol": {"overlap_of_the_atoms'_spins": 0.94, "shells_with_the_same_sign_of_a": "2 of 2", "same_strongest_shell": true, "mean_change_in_the_largest_principal_value_percent": 19}}, "host_crystal": {"space_group": "Fd-3m", "primitive_cell_Å": ["0.0000 1.7799 -1.7799", "-1.7799 -1.7799 0.0000", "0.0000 1.7799 1.7799"], "supercell_matrix": [[-3, 0, 3], [-3, 0, -3], [-3, -6, -3]], "nearest_image_Å": 10.7}, "run_times": ["a rough start in PBEsol or PBEsol+U, an HSE06 relaxation, and the couplings in HSE06 and then in the three other methods, in VASP (216 atoms): 2,900 s on 16 vCPUs (Intel Xeon)."]}